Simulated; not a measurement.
{"formula": "Rb2PbP4O12", "space_group": "I-4", "property": "spin–orbit splittings at the band edges", "method": {"name": "r²SCAN with spin–orbit coupling", "program": "dft", "known_error": "In our tests on 11 semiconductors with no atom heavier than tellurium, r²SCAN's split-off energies were typically 5% under the measured ones (in Carrier and Wei, arXiv:cond-mat/0403409), while its gaps are usually too narrow, and its spin splittings have had only one test against measurement (Sakano et al., arXiv:1205.3005)."}, "notes": ["The bands, and so the gap, were made self-consistent with spin–orbit coupling, with no atom moved.", "Coordinates of k are in the reciprocal axes of the conventional cell.", "The remaining notes are on the crystal's structure and ground state.", "The gap in r²SCAN is typically 20 to 30% too narrow, by our tests.", "With spin–orbit coupling a gap in r²SCAN is usually too narrow, so it needn't be nearer the real one than the gap without."], "values": {"r²SCAN_gap_without_the_coupling_eV": 5.74, "r²SCAN_gap_with_the_coupling_eV": 4.76, "valence_top_at": "zone-boundary point k = (0, 0, 1)", "conduction_bottom_at": "near k = (0.17, 0, 1)", "valence_spin_splitting_meV": 0, "valence_spin_splitting_coefficient_α_eV_Å": "under 0.05", "conduction_spin_splitting_meV": 100, "conduction_spin_splitting_coefficient_α_eV_Å": 0.41}, "structure": {"cell": {"a": 7.595, "c": 10.4}, "sites": [["Rb", "4e", 0, 0, 0.1732], ["Pb", "2c", 0, 0.5, 0.25], ["P", "8g", 0.1574, 0.2147, 0.5314], ["O", "8g", 0.0502, 0.8079, 0.5637], ["O", "8g", 0.1224, 0.6891, 0.0438], ["O", "8g", 0.1879, 0.7522, 0.3428]], "relaxed_in": "r²SCAN", "starting_structure": "a guess, made by putting other elements into another crystal's structure, and relaxing or resizing it with learned potentials"}, "ground_state": {"method": "r²SCAN", "program": "dft", "energy_above_hull_meV_per_atom": 0, "magnetic_order": "none"}, "notes_on_the_results": {"notes": ["Without the coupling, the conduction edge at the zone-boundary point k = (0.5, 0.5, 0) has three levels within 855 meV. With it, the second pair of levels there lies 1.51 eV higher than the first, and the third 2.03 eV higher. The closest fit to one threefold level has a split-off energy of 1.63 eV. That doesn't count as a value, since levels so far apart may be unrelated, and fit by chance.", "Without the coupling, the valence edge isn't a threefold level that lies clear of the other bands, so it gets no split-off energy.", "Spins at the valence edge: the band's two branches lie within 1 meV of each other. Near the zone-boundary point k = (0, 0, 1) they have no splitting that is linear in k, or one with a coefficient under 0.05 eV Å.", "Spins at the conduction edge: the band's two branches lie 105 meV apart. The edge lies 0.138 Å⁻¹ from the zone-boundary point k = (0, 0, 1), where time reversal makes them meet, and 24 meV lower than the band there. Near that point they part by 2αk, with a linear coefficient α of 0.41 eV Å across [0 0 1] and next to nothing along it. The spins turn the opposite way to k as k goes round the point, in Dresselhaus's pattern. Their component along any one axis makes up at most 50% of their squared length, with each direction of k weighted by its splitting squared. Rashba's pattern makes up 0% of the spins' squared length, with the same weights."]}, "run_times": {"this_property": ["r²SCAN+SOC single point with band energies (19 atoms, 3×3×3 k-mesh, with a search for the band edges over many further k-points): 28 s on 16 vCPUs (AMD EPYC)."]}}